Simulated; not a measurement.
{"formula": "Mg6MnS8", "space_group": "Fm-3m", "property": "surface energy and band edges", "of": {"face": "(3 1 1)", "terminations": ["half a plane of Mg, with S at 0.61 Å beneath it as cut", "half a plane of Mg, with S at 0.61 Å beneath it as cut"]}, "method": {"name": "r²SCAN on a slab, with HSE06 for the band edges that are marked so", "program": "dft"}, "notes": ["The cut leaves half of one plane on each side, and a face that ends in a whole plane can have very different values.", "The cut breaks 17.0 Mg–S (2.58 to 2.59 Å) and 2.3 Mn–S (2.40 Å) bonds per nm², for the two new faces together.", "The slab's two sides end in the same planes, but their atoms may lie differently, so its energy and stress are their means, and any pair of numbers has one for each.", "The slab is bare and stoichiometric. A learned potential (PET-OMat) chose its cut and starting positions, from which r²SCAN relaxed it, with its middle held.", "The remaining notes are on the crystal's structure and ground state.", "r²SCAN can choose the wrong magnetic order, or give one to a crystal that really has none."], "caution": "Some of these results are doubtful; see the notes after them.", "values": {"mean_surface_energy_J_per_m2": null, "ionisation_energy_eV": null, "electron_affinity_eV": null}, "structure": {"cell": {"a": 10.321}, "sites": [["Mg", "24d", 0, 0.25, 0.25], ["Mn", "4a", 0, 0, 0], ["S", "8c", 0.25, 0.25, 0.25], ["S", "24e", 0.2322, 0, 0]], "relaxed_in": "r²SCAN", "starting_structure": "a calculated one, made by putting other elements into a structure from the Materials Project or the Crystallography Open Database and relaxing it with the learned potential PET-OMat", "slab": {"atoms": 180, "thickness_A": 18.7, "surface_cell": {"a": 12.64, "b": 14.6, "gamma": 106.8}}}, "ground_state": {"method": "r²SCAN", "program": "dft", "energy_above_hull_meV_per_atom": 14, "magnetic_order": "antiferromagnetic"}, "notes_on_the_results": {"notes": ["The slab, or the cell that it's set against, may not have kept the crystal's state of spins and orbitals, since the slab has under a quarter of that cell's gap. So its figures are unreliable, and none is given as a value.", "The remaining notes are on the crystal's structure and ground state.", "Without a U, the gap in r²SCAN of a compound with moments on an open d shell can be several times too narrow."], "on_the_method": {"known_error": "None applies, since it gives no value."}}, "run_times": {"this_property": ["The learned potential PET-OMat, first guess at the structure, which DFT may not use (30 atoms): 9 s on 4 vCPUs (AMD EPYC).", "The learned potential PET-OMat, screening and relaxations of candidate slabs, 5 runs: from 10 s (at most 96 atoms) to 4.6 min (at most 200 atoms, 2 faces) on 16 vCPUs, summing to 9.7 min.", "r²SCAN single point, 15 runs (spin-polarised): from 14 s (30 atoms, 4×4×4 k-mesh) to 8.4 min (180 atoms, 6 k-points, cell with vacuum) on 16 vCPUs (AMD EPYC), summing to 37 min.", "r²SCAN single point (30 atoms, 9 k-points, spin-polarised, cell with vacuum): 31 s on 4 vCPUs (AMD EPYC).", "r²SCAN single point, 2 runs (180 atoms, 20 k-points, spin-polarised, cell with vacuum): 14 min each on 32 vCPUs (Intel Xeon).", "r²SCAN relaxation in a fixed cell, 6 runs (spin-polarised, cell with vacuum): from 21 s (30 atoms, 16 k-points, 4 steps) to 7.9 min (180 atoms, 4 k-points, 6 steps) on 16 vCPUs (AMD EPYC), summing to 17 min.", "r²SCAN single point with band energies, 4 runs (spin-polarised): from 11 s (30 atoms, 32 k-points, bands at 1 k-point) to 14 min (180 atoms, 6 k-points, bands at 14 k-points, cell with vacuum) on 16 vCPUs (AMD EPYC), summing to 18 min.", "r²SCAN single point with band energies (30 atoms, 18 k-points, bands at 1 k-point, spin-polarised): 20 s on 4 vCPUs (AMD EPYC).", "HSE06 single point with band energies (30 atoms, 18 k-points, bands at 1 k-point, spin-polarised): 28 s on 16 vCPUs (AMD EPYC).", "HSE06 single point with band energies (30 atoms, 18 k-points, bands at 1 k-point, spin-polarised): 26 s on 32 vCPUs (AMD EPYC).", "PBEsol+U single point, 6 runs (30 atoms, 4 k-points, spin-polarised): 12 to 20 s each on 4 vCPUs (AMD EPYC), summing to 93 s.", "PBEsol+U search for the lowest filling of the orbitals (30 atoms, 4 k-points, spin-polarised, light settings): 8 s on 4 vCPUs (AMD EPYC).", "HSE06 single point, 3 runs (spin-polarised, cell with vacuum): from 1.8 min (30 atoms, 9 k-points) to 24 min (120 atoms, 4 k-points) on 16 vCPUs (AMD EPYC), summing to 33 min.", "Together these used 46 vCPU-hours.", "These runs were for 4 cuts of its faces together."]}}